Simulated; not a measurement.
{"formula": "Cs2CrVBr6", "space_group": "C2/m", "property": "refractive index and optical absorption", "method": {"name": "r²SCAN+U+rVV10 by independent particles, moved to HSE06's gap, without excitons, local fields, phonons or spin–orbit coupling", "program": "dft", "known_error": "We have no test on magnets, and in our tests on 54 other crystals with direct gaps over 1.2 eV, it missed the refractive index measured below the gap by 3% on average."}, "notes": ["The onsets share the error of HSE06's gap. In our tests on 44 magnetic insulators of 3d metals, HSE06 missed the measured gap, mostly an edge of absorption, by 0.7 eV on average, and was usually too wide.", "The remaining notes are on the crystal's structure and ground state.", "In our tests on five chlorides and bromides, the gap in r²SCAN with a U was up to 1.5 eV too narrow.", "r²SCAN+U+rVV10 can choose the wrong magnetic order, or give one to a crystal that really has none."], "caution": "Some of these results are doubtful; see the notes after them.", "structure": {"cell": {"a": 13.223, "b": 7.438, "c": 6.356, "beta": 91.54}, "sites": [["Cs", "4i", 0.3278, 0, 0.2464], ["Cr", "2a", 0, 0, 0], ["V", "2c", 0, 0, 0.5], ["Br", "4i", 0.1703, 0, 0.7294], ["Br", "8j", 0.0756, 0.243, 0.2443]], "relaxed_in": "r²SCAN+U+rVV10 (U = 1 eV on Cr and 1 eV on V)", "starting_structure": "a calculated one, made by putting other elements into a structure from the Materials Project or the Crystallography Open Database and relaxing it with the learned potential PET-OMat"}, "values": {"refractive_index_at_long_wavelengths": 1.82, "electronic_permittivity": 3.3, "refractive_index_at_589_nm": 1.85, "refractive_index_at_589_nm_by_polarisation": {"at 20° from a": 1.83, "at 13° from b": 1.85, "at 17° from c": 1.88}, "birefringence_at_long_wavelengths": 0.041, "birefringence_at_589_nm": 0.044, "abbe_number": 30, "onset_of_direct_absorption_at_1_per_μm_eV": 2.89, "onset_above_band_gap_eV": 0.04, "onset_of_direct_absorption_at_10_per_μm_eV": 5.4, "direct_absorption_at_589_nm_per_μm": 0, "efficiency_of_an_ideal_solar_cell_0.5_μm_thick_by_direct_absorption_percent": 2.1}, "ground_state": {"method": "r²SCAN+U+rVV10", "program": "dft", "energy_above_hull_meV_per_atom": 2, "magnetic_order": "antiferromagnetic", "kind_of_order_is_decided_in_this_method": false}, "notes_on_the_results": {"notes": ["Every transition is moved up by 1.53 eV, which makes the least direct gap 2.88 eV, as in HSE06. The band gap in HSE06 is 2.84 eV, and without phonons nothing is absorbed between the two.", "The transition across r²SCAN+U+rVV10's least direct gap is forbidden or nearly so: its Kane energy 2|p|²/m is under 0.01 eV. No transition at that point up to 3.0 eV higher has a mean Kane energy of 1 eV.", "Some polarisation reaches 1 per μm at 2.88 eV, and each has done so by 4.55 eV. But they don't all reach it at once until 4.83 eV.", "Up to 10 eV, the mean ε₂, smoothed by 0.1 eV, has a peak of 0.96 at 5.5 eV.", "Sunlight (AM1.5G) offers 2.8 mA/cm² above the band gap of 2.84 eV, of which a film 500 nm thick on a mirror, with no reflection at its front, absorbs 0.9. With only the radiative loss of a perfect absorber with that gap, a film's efficiency would be 2.1%. That is as uncertain as the absorption near the edge.", "The shift exceeds the gap that it corrects, so the strength of the absorption near the edge is uncertain. Where that absorption is strong, the index is uncertain too, even at long wavelengths. In a magnet one shift for all transitions is crude, and those within an ion's own shell, which colour many such crystals, are missing.", "The remaining notes are on the crystal's structure and ground state.", "The magnetic order is undecided, since the lowest states are too close to rank with confidence.", "The gap depends on the order: in r²SCAN+U+rVV10 and on the same k-points, another state, with a net moment of 1.0 μB per formula unit, has a gap that is 0.14 eV narrower."]}, "run_times": {"this_property": ["HSE06 single point with band energies (20 atoms, 18 k-points, bands at 6 k-points, spin-polarised): 46 s on 32 vCPUs (Intel Xeon).", "r²SCAN+U+rVV10 single point with independent-particle optics (20 atoms, 72 k-points, 216 bands, k·p interpolation between the k-points, spin-polarised): 3.4 min on 16 vCPUs (Intel Xeon).", "r²SCAN+U+rVV10 single point with independent-particle optics (20 atoms, 72 k-points, 1 k-point for the optics, 53 empty bands, spin-polarised): 61 s on 16 vCPUs (AMD EPYC).", "Together these used 95 vCPU-minutes."]}}